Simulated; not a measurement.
{"material": "amorphous HfSiO₄", "defect": "interstitial H", "method": "These results are calculated by density functional theory, in the hybrid HSE06 unless a key names another functional. The film is modelled by 6 periodic cells, with no surface, which were chosen from 8 for a low energy, a wide gap and few dangling bonds. First the learned potential PET-MAD-S 1.6 quenched them from the melt at about 70 K/ps, with springs to keep hot anions from pairing. r²SCAN then aged each by keeping whichever of over 100 local disturbances lowered it, and r²SCAN+rVV10 relaxed it to zero stress. Plain r²SCAN then relaxed its atoms once more. Each site is a random hollow of a cell. The film only relaxes about the defect, and isn't melted or annealed with it, so an impurity that was there during growth may be bonded otherwise. The search can move the defect by a bond or more, and to another place at each charge. Our plane-wave PAW DFT code relaxed each charge at fixed volume and spin, first in r²SCAN (500 eV) from distorted starts and from the neighbouring charges' structures, and then in HSE06 (450 eV) from the best of those, at Γ. Spin–orbit coupling and zero-point motion are left out. Charged cells have Kumagai and Oba's correction, and vertical levels that of Gake et al., both in our own code, with the film's dielectric constants from perturbation theory in r²SCAN, at Γ in one to three of its cells.", "known_error": "In our tests, mostly on vacancies, H and main-group guests in oxides and nitrides, a site's thermodynamic level in HSE06 moved by 0.05 eV in VASP at the same structures (root mean square), by 0.2 in a cell four times as large, and by 0.2 with 60% more starts, which moved a mean of six sites by 0.1. Most hardly moved, and a few by 1 eV or more. Those starts moved HSE06's vertical levels by 0.4 eV, and formation energies in both HSE06 and r²SCAN by 0.2, apart from two sites in Si₃N₄. Where we compared them, HSE06's gaps of such cells lay from about 1.5 eV under measured ones (SiO₂ and AlN) to about 1 over (Nb₂O₅), so whether a level near an edge is in a real film's gap isn't settled.", "check_against_measurements": "In HSE06, eleven vertical levels in amorphous oxides were 0.9 eV from measured absorption, photoemission and detrapping energies (root mean square), which misses our bar of 0.6, though an absorption also has the attraction that these leave out. The error in a change was 1.2 eV, against 2.1 for predicting none. HSE06's thermodynamic levels in two silicate glasses failed against redox potentials in melts: under 80% of pairs were in order, and changes were worse than predicting none. A melt compensates each charge and these cells don't, and the errors follow the defect's charge, by about 1 eV for each unit.", "definitions": "A level is the Fermi level at which two relaxed charges are equal in energy, whatever barrier lies between them. A vertical level keeps the atoms of its first charge, and has no attraction between electron and hole. Each method's edges are its own highest filled and lowest empty levels of the same cell with nothing added. They can be tail states, and they and the film's own traps can lie on the miscoordinated atoms that a fast quench leaves. U is the level at which a charge gains an electron less that at which it loses one. It is given only at sites where every carrier is on or beside the defect, so its mean needn't be the difference of the mean levels. A carrier counts as spread if under about half of it lies in a sphere of 15 atoms' volume. So small a cell can't hold a shallow, hydrogen-like state. A state with no unpaired electron is spin-restricted. Each method has its own state of each charge, which is the lowest that it found, except that one with a spread carrier has to be 0.7 eV lower to count, and one with a carrier trapped elsewhere 0.5 eV. Charges that weren't tried can be lower, as the film itself can trap further carriers. A bond is any contact within 0.45 Å of the covalent radii's sum that no third atom bridges at over 80°. Formation energies have the Fermi level at the method's own valence edge, and exchange atoms with H₂ molecules. They leave out what the glass itself gained, where undoing the defect shows a gain. An atom's spin or share is that in its Voronoi cell.", "charges_tried": ["+1", "0", "−1"], "site": "10 of 12", "place_angstrom": [10.05, 10.45, 2.96], "the_host_cells_atoms_by_number_of_bonds_in_r2scan": {"Hf": {"5": 4, "6": 9, "7": 5}, "O": {"2": 37, "3": 33, "4": 2}, "Si": {"4": 18}}, "structure_before_relaxing_made_from_the_r2scan_host": {"lattice_angstrom": [[11.671, 0.136, -0.065], [0.136, 11.793, 0.113], [-0.066, 0.114, 11.023]], "positions_angstrom": {"Hf1": [11.41, 11.2, 8.56], "Hf2": [4.65, 9.94, 5.41], "Hf3": [6.62, 8.73, 2.95], "Hf4": [5.67, 0.86, 3.98], "Hf5": [9.27, 8.8, 1.05], "Hf6": [10.23, 3.2, 1.16], "Hf7": [3.83, 8.27, 1.97], "Hf8": [5.29, 6.45, 5.55], "Hf9": [5.61, 5.52, 9.22], "Hf10": [6.31, 8.98, 8.08], "Hf11": [10.28, 2.3, 8.36], "Hf12": [6.39, 11.01, 0.47], "Hf13": [8.24, 10.66, 5.15], "Hf14": [5.71, 2.35, 0.66], "Hf15": [7.97, 11.83, 8.65], "Hf16": [9.15, 7.39, 5.7], "Hf17": [7.79, 4.68, 6.71], "Hf18": [9.25, 2.15, 4.93], "O19": [7.54, 10.64, 6.95], "O20": [0.67, 1.09, 8.43], "O21": [11.48, 3.58, 7.49], "O22": [1.17, 6.86, 9.68], "O23": [1.81, 2.32, 6.34], "O24": [0.93, 4.69, 5.54], "O25": [10.71, 7.82, 8.32], "O26": [3.38, 10.98, 4.02], "O27": [9.76, 3.53, 10.1], "O28": [8.96, 8.13, 10.3], "O29": [9.8, 1.26, 1.34], "O30": [9.29, 5.88, 3.7], "O31": [0.27, 10.84, 6.74], "O32": [4.72, 10.29, 7.57], "O33": [9.98, 5.2, 1.3], "O34": [6.14, 0.87, 2.03], "O35": [3.28, 0.73, 7.89], "O36": [2.2, 9.01, 2.75], "O37": [5.1, 0.8, 10.74], "O38": [0.75, 9.47, 9.25], "O39": [7.55, 3.04, 0.27], "O40": [1.28, 7.79, 7.23], "O41": [2.63, 3.85, 2.88], "O42": [7.49, 4.55, 8.91], "O43": [5.82, 8.44, 6.19], "O44": [0.48, 3.04, 1.47], "O45": [7.77, 3.82, 4.8], "O46": [8.24, 8.19, 7.69], "O47": [6.71, 10.28, 9.63], "O48": [8.19, 11.91, 10.83], "O49": [2.85, 3.02, 0.34], "O50": [10.01, 11.86, 4.85], "O51": [3.21, 7.4, 0.32], "O52": [4.95, 3.49, 9.88], "O53": [6.02, 0.78, 8.04], "O54": [11.15, 2.63, 5.03], "O55": [9.58, 10.19, 8.83], "O56": [1.72, 5.28, 0.78], "O57": [2.62, 9.2, 5.48], "O58": [9.0, 2.96, 6.75], "O59": [11.02, 7.04, 5.2], "O60": [4.76, 8.36, 3.94], "O61": [8.16, 2.05, 8.95], "O62": [5.77, 5.23, 7.15], "O63": [3.35, 5.34, 9.81], "O64": [4.64, 2.51, 4.15], "O65": [10.49, 0.72, 9.95], "O66": [5.55, 7.44, 8.97], "O67": [5.17, 9.63, 1.46], "O68": [9.67, 0.57, 7.51], "O69": [6.45, 5.68, 0.0], "O70": [5.45, 6.95, 2.13], "O71": [7.2, 4.95, 2.42], "O72": [1.85, 6.92, 4.72], "O73": [10.32, 10.45, 0.78], "O74": [4.59, 5.15, 4.21], "O75": [0.56, 10.4, 4.23], "O76": [7.75, 9.99, 1.79], "O77": [9.26, 3.27, 3.03], "O78": [0.17, 5.55, 3.18], "O79": [9.28, 5.81, 6.89], "O80": [6.27, 10.54, 4.17], "O81": [7.31, 6.32, 5.37], "O82": [7.77, 7.42, 1.72], "O83": [2.49, 3.04, 8.75], "O84": [10.49, 7.73, 2.14], "O85": [10.0, 9.55, 5.61], "O86": [8.04, 8.71, 4.37], "O87": [7.51, 0.94, 4.7], "O88": [4.97, 3.69, 1.9], "O89": [4.8, 0.22, 5.76], "O90": [3.67, 6.99, 6.59], "Si91": [9.37, 8.56, 8.81], "Si92": [6.72, 6.18, 1.47], "Si93": [3.33, 3.66, 9.94], "Si94": [0.61, 7.98, 8.66], "Si95": [10.43, 6.18, 2.49], "Si96": [9.82, 11.92, 0.34], "Si97": [11.12, 10.73, 5.34], "Si98": [4.7, 0.16, 7.4], "Si99": [4.22, 3.85, 3.33], "Si100": [2.11, 9.98, 4.02], "Si101": [0.49, 3.26, 6.1], "Si102": [2.05, 1.76, 7.84], "Si103": [0.53, 5.99, 4.7], "Si104": [2.3, 6.34, 10.68], "Si105": [8.12, 3.38, 9.85], "Si106": [1.89, 3.8, 1.45], "Si107": [8.33, 4.56, 3.47], "Si108": [2.34, 7.66, 6.06], "H109": [10.05, 10.45, 2.96]}}, "gap_in_hse06_ev": 5.93, "gap_in_r2scan_ev": 4.77, "levels": [{"charges": "+1/0", "above_valence_edge_in_hse06_ev": 5.11, "below_conduction_edge_in_hse06_ev": 0.83, "above_valence_edge_in_r2scan_ev": 4.22, "notes_on_hse06": ["Here a carrier lies mainly on the film's atoms beyond the defect's first neighbours at charge 0, in a trap that the film has anyway or that the defect made."]}, {"charges": "0/−1", "above_valence_edge_in_hse06_ev": 2.49, "below_conduction_edge_in_hse06_ev": 3.44, "above_valence_edge_in_r2scan_ev": 1.65, "notes_on_hse06": ["Here a carrier lies mainly on the film's atoms beyond the defect's first neighbours at charge 0, in a trap that the film has anyway or that the defect made."]}, {"charges": "+1/−1", "above_valence_edge_in_hse06_ev": 3.8, "below_conduction_edge_in_hse06_ev": 2.13, "above_valence_edge_in_r2scan_ev": 2.94}], "states_in_hse06": [{"charge": "+1", "unpaired_electrons": 0, "carriers": "on or beside the defect", "lowest_of_the_charges_tried_at_fermi_levels": "below 3.80 eV", "formation_energy_in_hse06_ev": -3.96, "formation_energy_in_r2scan_ev": -3.06, "correction_included_in_hse06_ev": 0.2, "bonds_of_the_added_H": "O at 0.99 Å", "other_minima": [{"uncorrected_energy_over_this_in_hse06_ev": 0.93, "unpaired_electrons": 0}], "unpaired_electrons_tried_in_either_method": [0], "starts": {"HSE06": 3, "r²SCAN": 27}, "largest_force_ev_per_angstrom": 0.017, "relaxed_positions_of_atoms_that_moved_over_0.15_angstrom": {"Hf14": [5.59, 2.45, 0.67], "O34": [5.91, 0.81, 1.9], "O37": [5.12, 0.83, 10.56], "O49": [3.01, 3.0, 0.37], "O53": [5.91, 0.74, 8.14], "H109": [17.15, 12.73, -1.39]}}, {"charge": "0", "unpaired_electrons": 1, "carriers": "some trapped elsewhere in the film", "formation_energy_in_hse06_ev": 1.15, "formation_energy_in_r2scan_ev": 1.16, "bonds_of_the_added_H": "O at 1.00 Å", "atoms_with_most_spin": [{"atom": "Hf3", "spin": 0.33, "from_the_added_atom_angstrom": 6.0, "bonds": "O at 2.04, O at 2.15, O at 2.17, O at 2.17, O at 2.18, O at 2.32, O at 2.33 Å"}, {"atom": "Hf8", "spin": 0.29, "from_the_added_atom_angstrom": 7.2, "bonds": "O at 2.01, O at 2.04, O at 2.11, O at 2.21, O at 2.22, O at 2.33 Å"}], "other_minima": [{"uncorrected_energy_over_this_in_hse06_ev": 1.21, "unpaired_electrons": 1, "carriers": "on or beside the defect"}, {"uncorrected_energy_over_this_in_hse06_ev": 1.27, "unpaired_electrons": 1, "carriers": "on or beside the defect"}], "unpaired_electrons_tried_in_either_method": [1], "starts": {"HSE06": 3, "r²SCAN": 25}, "largest_force_ev_per_angstrom": 0.029, "relaxed_positions_of_atoms_that_moved_over_0.15_angstrom": {"Hf2": [4.56, 9.78, 5.47], "Hf4": [5.48, 0.73, 3.94], "Hf8": [5.43, 6.64, 5.33], "O34": [5.88, 0.79, 1.91], "O36": [2.17, 9.18, 2.68], "O37": [5.13, 0.81, 10.57], "O40": [1.43, 7.74, 7.28], "O43": [6.1, 8.6, 6.11], "O53": [5.88, 0.72, 8.16], "O57": [2.43, 9.36, 5.4], "O62": [5.83, 5.39, 7.12], "O75": [0.53, 10.63, 4.16], "O87": [7.38, 0.9, 4.58], "O90": [3.89, 7.62, 6.4], "Si100": [2.08, 10.17, 3.95], "Si108": [2.37, 7.82, 6.01], "H109": [17.15, 12.71, -1.38]}}, {"charge": "−1", "unpaired_electrons": 0, "lowest_of_the_charges_tried_at_fermi_levels": "above 3.80 eV", "formation_energy_in_hse06_ev": 3.65, "formation_energy_in_r2scan_ev": 2.81, "correction_included_in_hse06_ev": 0.12, "bonds_of_the_added_H": "Si at 1.47 Å", "other_minima": [{"uncorrected_energy_over_this_in_hse06_ev": 1.15, "unpaired_electrons": 0}, {"uncorrected_energy_over_this_in_hse06_ev": 3.09, "unpaired_electrons": 0, "carriers": "some trapped elsewhere in the film"}], "unpaired_electrons_tried_in_either_method": [0], "starts": {"HSE06": 3, "r²SCAN": 19}, "largest_force_ev_per_angstrom": 0.016, "relaxed_positions_of_atoms_that_moved_over_0.15_angstrom": {"Hf2": [4.32, 9.95, 5.35], "Hf7": [3.73, 8.44, 1.91], "Hf8": [5.26, 6.34, 5.69], "O22": [1.05, 6.88, 9.91], "O26": [3.12, 10.99, 4.06], "O36": [2.11, 9.46, 2.2], "O40": [1.24, 7.41, 7.39], "O43": [5.62, 8.38, 6.12], "O57": [2.78, 9.08, 6.12], "O60": [4.56, 8.6, 3.78], "O62": [5.82, 5.1, 7.21], "O72": [1.87, 7.03, 4.82], "O75": [0.44, 10.28, 4.06], "O90": [3.6, 6.6, 6.72], "Si100": [1.77, 10.7, 3.2], "Si108": [2.39, 7.55, 6.29], "H109": [13.1, 12.03, 2.35]}}]}